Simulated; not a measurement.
{"material": "amorphous Si₈₂Zr₁₈ oxynitride with 67% N", "family": "silicate glasses and oxynitrides", "design": {"base": "Si", "second": "Zr", "second_percent": 18, "third": null, "third_percent": 0, "fourth": null, "fourth_percent": 0, "nitrogen": 67}, "nominal_atomic_percent": {"N": 40.18, "O": 19.79, "Si": 32.82, "Zr": 7.21}, "method": "One cell of this glass, which learned potentials quenched from the melt and DFT then relaxed. One cell's values scatter about the glass's. Springs kept the hot anions from pairing. So fast a quench leaves more disorder than a real glass has, and the composition may really crystallise or unmix. VASP then calculated the cells in r²SCAN+rVV10 at one k-point, without spin. A learned potential proposes how the ions follow a strain or a field, and directions in which it slides are pinned. That can leave one cell's modulus a fifth too high. The moduli are Voigt's averages, an upper bound. Neighbours are counted within 1.32 times the cation's usual distance to its three nearest anions, and their means are over the cations. The mean bond length averages each kind of bond's median. The formation energy is from the elements' crystals and molecules, with no correction. The electrons' responses are plain r²SCAN's. The spectrum is of independent electrons on a finer mesh, with the empty bands raised by HSE06's shift. Tauc's line is fitted where α is 30,000 to 200,000 per cm, and no gap is given where it ends well below the cells' lowest transitions. The index is at 633 nm, from ε∞ in a finite field, with that spectrum's dispersion.", "check_against_measurements": {"summary": "Against measurements on dense films and bulk glasses of oxides and oxynitrides, this method's mean error, and its root-mean-square error in a change, were: density 1% low and 5% (45 cases); Young's modulus 18% low and 21% (29 cases); index 1% high and 3% (34 cases); dielectric constant κ 3% low and 37% (76 cases); Tauc gap 13% low and 23% (31 cases, and 1 with no value). Over amorphous materials of all sorts, they were 1% high and 2% for 50 bond lengths, and 1% high and 13% for 53 coordination numbers. No formation energy or thermal conductivity was compared.", "properties": {"density": {"bar": "met", "least_change_taken_as_resolved": "12%"}, "Young's modulus": {"bar": "missed, with an error in a change of 21% (23% among films), against a bar of 11% and 64% for predicting no change", "least_change_taken_as_resolved": "26%"}, "refractive index": {"bar": "missed, with an error in a change of 4.1% among films, against a bar of 3.5% and 19% for predicting no change", "least_change_taken_as_resolved": "7%"}, "dielectric constant κ": {"bar": "missed, with an error in a change of 37% (45% among films), against a bar of 15% and 90% for predicting no change", "least_change_taken_as_resolved": "45%"}, "Tauc gap": {"bar": "missed, with an error in a change of 23%, against a bar of 9% and 39% for predicting no change", "least_change_taken_as_resolved": "26%"}, "mean bond length": {"bar": "missed, with an error in a change of 2.7% among films, against a bar of 2% and 22% for predicting no change", "least_change_taken_as_resolved": "4%"}, "mean coordination number": {"bar": "missed, with an error in a change of 13% (15% among films), against a bar of 10% and 69% for predicting no change", "least_change_taken_as_resolved": "17%"}}}, "atoms_in_the_cell": {"N": 40, "O": 20, "Si": 32, "Zr": 8}, "density_g_per_cm3": 3.354, "youngs_modulus_gpa": 154.719, "mean_coordination": 4.275, "mean_bond_length_angstrom": 1.82, "formation_energy_ev_per_atom": -1.756, "static_dielectric_constant": 9.492, "refractive_index": 2.013, "tauc_gap_ev": 3.633, "bulk_modulus_gpa": 119.938, "shear_modulus_gpa": 60.202, "electronic_dielectric_constant": 3.896, "hse06_gap_between_levels_at_gamma_ev": 2.95, "failures": [], "structure_from_the_learned_potential": {"cubic_cell_side_angstrom": 10.745, "positions_angstrom": {"N": [[9.292, 2.676, 2.126], [7.528, 1.182, 6.504], [4.555, 5.877, 8.056], [2.447, 7.56, 2.078], [8.297, 7.856, 9.739], [8.267, 9.86, 8.027], [5.749, 3.289, 7.503], [6.135, 7.363, 6.248], [2.832, 2.581, 6.749], [0.091, 8.625, 8.358], [7.587, 4.547, 2.986], [9.683, 8.203, 3.605], [2.694, 7.796, 9.05], [8.389, 10.535, 2.079], [8.015, 3.876, 5.826], [0.058, 0.094, 2.594], [2.044, 1.352, 4.341], [8.293, 2.879, 8.529], [8.942, 7.417, 6.996], [6.717, 10.621, 10.255], [0.084, 5.821, 2.393], [7.672, 6.018, 0.955], [2.751, 0.416, 1.743], [2.242, 9.594, 4.061], [9.822, 1.085, 0.014], [0.598, 6.842, 10.664], [5.609, 0.125, 2.429], [5.088, 5.837, 2.223], [6.918, 5.727, 8.735], [10.513, 0.835, 8.325], [2.692, 5.185, 1.353], [1.815, 5.74, 7.425], [10.039, 4.846, 7.482], [0.344, 3.296, 5.8], [4.676, 1.56, 0.067], [5.645, 8.324, 8.952], [7.008, 2.209, 3.816], [4.561, 2.771, 2.134], [9.762, 5.87, 4.999], [3.879, 9.998, 10.166]], "O": [[5.177, 4.118, 10.148], [4.428, 7.356, 0.235], [5.424, 4.329, 4.636], [7.069, 7.088, 3.494], [1.302, 9.525, 10.627], [0.189, 3.229, 9.405], [1.841, 10.254, 7.099], [3.477, 7.851, 6.643], [7.729, 9.717, 5.165], [3.953, 7.418, 4.249], [4.727, 0.92, 8.145], [4.798, 1.39, 5.609], [1.868, 1.271, 10.114], [6.668, 8.671, 0.938], [1.252, 7.153, 4.572], [2.406, 4.103, 4.395], [9.165, 5.022, 10.063], [4.86, 9.624, 5.311], [6.94, 2.82, 0.901], [10.059, 10.236, 6.148]], "Si": [[10.58, 6.736, 3.769], [5.939, 6.945, 7.902], [3.772, 6.52, 1.435], [0.296, 10.227, 7.497], [4.497, 2.184, 7.039], [5.031, 0.409, 9.676], [4.347, 1.105, 1.737], [9.634, 1.076, 1.679], [5.559, 4.617, 8.644], [1.376, 6.319, 1.304], [8.441, 10.508, 6.459], [6.728, 5.996, 2.359], [4.099, 8.363, 9.78], [6.925, 3.831, 4.476], [9.693, 4.332, 5.838], [9.491, 4.001, 8.825], [2.498, 7.968, 3.701], [9.08, 8.397, 8.327], [1.137, 8.107, 9.76], [6.789, 10.242, 1.39], [4.709, 7.996, 5.574], [7.624, 2.867, 2.4], [6.887, 8.828, 10.035], [1.73, 0.191, 3.129], [5.317, 3.024, 0.582], [1.872, 2.803, 5.159], [7.41, 2.791, 7.058], [0.329, 1.526, 9.723], [2.438, 10.644, 0.123], [7.913, 6.196, 10.059], [9.631, 9.635, 2.856], [3.106, 6.72, 7.797]], "Zr": [[7.988, 7.559, 5.166], [9.329, 4.805, 1.509], [3.9, 4.373, 3.136], [8.449, 0.87, 9.163], [3.035, 10.723, 5.629], [1.313, 3.826, 7.617], [0.123, 6.774, 6.696], [6.287, 0.444, 4.573]]}}, "structure_relaxed_by_dft": {"cubic_cell_side_angstrom": 10.75, "positions_angstrom": {"N": [[9.299, 2.692, 2.048], [7.546, 1.188, 6.52], [4.568, 5.881, 8.043], [2.446, 7.528, 2.123], [8.282, 7.882, 9.737], [8.278, 9.858, 7.988], [5.753, 3.299, 7.51], [6.154, 7.394, 6.259], [2.83, 2.565, 6.727], [0.091, 8.611, 8.35], [7.625, 4.566, 2.991], [9.692, 8.184, 3.602], [2.681, 7.765, 9.06], [8.384, 10.539, 2.079], [8.026, 3.876, 5.838], [0.044, 0.094, 2.608], [2.077, 1.363, 4.317], [8.281, 2.884, 8.546], [8.947, 7.378, 7.011], [6.7, 10.627, 10.257], [0.116, 5.799, 2.426], [7.716, 6.035, 0.969], [2.737, 0.385, 1.736], [2.25, 9.612, 4.085], [9.789, 1.02, 10.739], [0.555, 6.84, 10.697], [5.601, 0.141, 2.429], [5.112, 5.809, 2.181], [6.916, 5.739, 8.763], [10.516, 0.835, 8.305], [2.701, 5.192, 1.289], [1.82, 5.714, 7.434], [10.065, 4.823, 7.492], [0.349, 3.27, 5.806], [4.674, 1.561, 0.074], [5.634, 8.327, 8.963], [7.049, 2.218, 3.8], [4.504, 2.772, 2.138], [9.786, 5.865, 5.019], [3.857, 10.016, 10.135]], "O": [[5.123, 4.117, 10.137], [4.411, 7.426, 0.274], [5.452, 4.327, 4.633], [7.051, 7.092, 3.523], [1.298, 9.497, 10.641], [0.157, 3.216, 9.431], [1.865, 10.265, 7.118], [3.498, 7.852, 6.663], [7.757, 9.74, 5.134], [3.969, 7.422, 4.265], [4.732, 0.934, 8.14], [4.834, 1.422, 5.603], [1.835, 1.26, 10.125], [6.67, 8.681, 0.953], [1.254, 7.178, 4.616], [2.404, 4.133, 4.397], [9.17, 5.039, 10.06], [4.861, 9.645, 5.321], [6.893, 2.884, 0.908], [10.085, 10.234, 6.138]], "Si": [[10.6, 6.73, 3.789], [5.948, 6.96, 7.905], [3.781, 6.516, 1.429], [0.31, 10.219, 7.5], [4.503, 2.2, 7.037], [5.021, 0.42, 9.677], [4.32, 1.101, 1.741], [9.63, 1.066, 1.664], [5.561, 4.626, 8.65], [1.38, 6.318, 1.319], [8.467, 10.522, 6.43], [6.752, 6.009, 2.362], [4.081, 8.372, 9.776], [6.965, 3.832, 4.469], [9.712, 4.319, 5.845], [9.482, 4.003, 8.834], [2.505, 7.98, 3.731], [9.075, 8.395, 8.319], [1.124, 8.086, 9.768], [6.778, 10.256, 1.395], [4.722, 8.015, 5.588], [7.636, 2.889, 2.374], [6.869, 8.836, 10.049], [1.726, 0.187, 3.133], [5.267, 3.045, 0.594], [1.867, 2.812, 5.138], [7.411, 2.803, 7.071], [0.297, 1.506, 9.728], [2.421, 10.637, 0.116], [7.924, 6.217, 10.074], [9.628, 9.622, 2.855], [3.111, 6.705, 7.797]], "Zr": [[8.008, 7.564, 5.177], [9.377, 4.818, 1.49], [3.931, 4.381, 3.17], [8.434, 0.849, 9.105], [3.046, 0.007, 5.644], [1.327, 3.796, 7.647], [0.138, 6.751, 6.72], [6.296, 0.462, 4.559]]}}, "run_times": ["melt and quench on the learned potential PET-MAD-S 1.6 (with VASP's single points, to correct its pressure), 4 runs (100 to 102 atoms): 2,993 to 6,487 s each on 4 vCPUs (AMD EPYC, Intel Xeon).", "r²SCAN+rVV10 relaxation in VASP, 6 runs (100 to 102 atoms): 224 to 587 s each on 16 vCPUs (AMD EPYC).", "r²SCAN response to a field in VASP, 4 runs (100 atoms): 711 to 1,674 s each on 16 vCPUs (AMD EPYC, Intel Xeon).", "r²SCAN+rVV10 force constants in VASP, 4 runs (100 atoms): 328 to 978 s each on 16 vCPUs (AMD EPYC, Intel Xeon).", "r²SCAN+rVV10 elastic constants in VASP, 6 runs (100 to 102 atoms): 533 to 811 s each on 16 vCPUs (AMD EPYC, Intel Xeon).", "HSE06 levels in VASP, 4 runs (100 atoms): 113 to 219 s each on 16 vCPUs (AMD EPYC, Intel Xeon).", "r²SCAN optical spectrum in VASP, 4 runs (100 atoms): 500 to 740 s each on 16 vCPUs (AMD EPYC).", "melt and quench on the learned potential PET-MAD-S 1.6, 2 runs (100 atoms): 6,838 to 6,842 s each on 4 vCPUs (AMD EPYC)."]}